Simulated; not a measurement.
{"formula": "Na3Sr2YbSb2As", "space_group": "Amm2", "property": "Mössbauer parameters", "of": {"nucleus": "121Sb"}, "method": {"name": "r²SCAN+rVV10", "program": "dft", "known_error": "In our tests its isomer shifts missed 16 measured ones by 0.5 mm/s on average, and its quadrupole couplings missed 83 measured ones of various elements, three of them Sb's, by 10% in the median."}, "notes": ["The parameters are for atoms at rest. Velocities are for the γ ray of 37.13 keV. The coupling is eQVzz, for the ground level's tabulated quadrupole moment Q of −543 mb (Stone, IAEA, INDC(NDS)-0833, 2021).", "The isomer shift is against InSb, from the density at the nucleus by a straight line that is fitted to the measured shifts of 16 sites. In our tests that line put InSb itself at +0.47 mm/s, and not at zero. How well it ranks similar crystals hasn't been tested.", "Spin–orbit coupling is left out, which can move the gradients at and beside Yb and Sb. In our tests it moved some heavy elements' by next to nothing, and Bi's in Bi₂Se₃ by over half.", "Where the asymmetry is near 1, the signs and Vzz's axis say little.", "The remaining notes are on the crystal's structure and ground state.", "r²SCAN binds trivalent Yb too weakly, by about 0.6 eV for each Yb atom beyond its usual error, and divalent YbCl₂ by 0.4, in our tests against measurement.", "r²SCAN puts ytterbium's filled 4f states too high, so the real gap may be much wider than r²SCAN's.", "With spin–orbit coupling a gap in r²SCAN+rVV10 is usually too narrow, so it needn't be nearer the real one than the gap without."], "structure": {"cell": {"a": 4.687, "b": 13.68, "c": 8.057}, "sites": [["Na", "2a", 0, 0, 0], ["Na", "4d", 0, 0.1174, 0.3492], ["Sr", "4e", 0.5, 0.2026, 0.0257], ["Yb", "2b", 0.5, 0, 0.6246], ["Sb", "4d", 0, 0.16, 0.7268], ["As", "2b", 0.5, 0, 0.2449]], "relaxed_in": "r²SCAN+rVV10", "starting_structure": "a calculated one from the Open Quantum Materials Database"}, "values": {"sites": {"Sb": {"isomer_shift_mm_per_s": 1.54, "quadrupole_coupling_mm_per_s": 0.51, "Vzz_1e21_V_per_m2": -1.17, "asymmetry": 0.89, "Vzz_axis": "along a"}}}, "ground_state": {"method": "r²SCAN+rVV10", "program": "dft", "energy_above_hull_meV_per_atom": 61, "magnetic_order": "none"}, "notes_on_the_results": {"notes": ["By Löwdin's projections, Sb's valence shell holds 1.48 s and 4.19 p electrons, of which the p orbital along the axis of Vzz holds 1.39 electrons, and the two across it 1.40 each on average. These counts move charge from anions to cations, so they compare only between sites with like neighbours, and to about 0.03 electron. In our tests an imbalance of under 0.2 electron followed the gradient poorly. In a few test crystals an s electron was worth about −19 mm/s of shift, and a p electron +1.", "The remaining notes are on the crystal's structure and ground state.", "Spin–orbit coupling takes the ground state's density of states at the Fermi level from 0.00 to 1.73 per eV per atom."]}, "run_times": {"this_property": ["r²SCAN+rVV10 single point with electric field gradients (9 atoms, 144 k-points): 65 s on 4 vCPUs (Intel Xeon).", "r²SCAN+rVV10 single point (9 atoms, 144 k-points): 74 s on 4 vCPUs (Intel Xeon).", "Together these used 9.3 vCPU-minutes."]}}